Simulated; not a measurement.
{"series": "A free film of monoclinic (P2₁/c) ZrO2 with (001) faces, 2 layers of cations thick, at its crystal's own lattice, with both faces ended alike", "what_changes": "the ending", "about": "These values are gathered from the members' own records, and the series may have further members that aren't given here. A pair of members is compared in the methods that have both. The methods disagree on it if two put it in opposite orders, each by more than any stated margin, and it's otherwise too close to tell if one is within that margin. Signs are counted likewise. A percentage is null where the mean size is within the margin. Agreement between methods doesn't show that they're right.", "quantities": [{"quantity": "the film's gap, in eV", "methods_and_checks": [{"for": ["bare"], "about": "Single points, in VASP unless another code is named, on r²SCAN+rVV10 structures that the learned potential PET-MAD searched, at 0 K with static nuclei. One-shot HSE06 is HSE06's energy and levels on r²SCAN+rVV10's orbitals, without self-consistency. The crystals' ionisation energies in HSE06, one-shot or self-consistent, against 9 from photoemission on oxides and GaN: 7% off on average (our mark is 10%), and 3 are too large in size; the changes between them are 71% off (mark 50%), and 24 of 27 go the right way. This missed our marks. A search with twice the effort, from another seed, found a lower form, by over 0.02 J/m², in 0 of 40 bare films that keep their phase. The largest gain was 0.00 J/m², or 0% of their mean surface energy. The records give the forms so found, but a film with no such start may have missed as much. One-shot gaps are wider than self-consistent ones by 10% in TiO2, 32% in CeO2, and within 5% of them in our other compounds that had both."}, {"for": ["2 × (H2O taken up) on each face"], "about": "Single points, in VASP unless another code is named, on r²SCAN+rVV10 structures that the learned potential PET-MAD searched, at 0 K with static nuclei. One-shot HSE06 is HSE06's energy and levels on r²SCAN+rVV10's orbitals, without self-consistency. The crystals' ionisation energies in HSE06, one-shot or self-consistent, against 9 from photoemission on oxides and GaN: 7% off on average (our mark is 10%), and 3 are too large in size; the changes between them are 71% off (mark 50%), and 24 of 27 go the right way. This missed our marks. A search with twice the effort, from another seed, found a lower form, by over 0.02 J/m², in 3 of 34 films with an ending or moved ions that keep their phase. The largest gain was 0.09 J/m², or 8% of their mean surface energy. The records give the forms so found, but a film with no such start may have missed as much. With hydrogen on the faces, the levels depend on which of several nearly tied arrangements is lowest. In 33 of our first 94 watered films with several forms, those within 0.1 eV of each other differed by over 0.5 eV in the vacuum's step, and by up to 1.9 eV, or 30% of an ionisation energy. One-shot gaps are wider than self-consistent ones by 10% in TiO2, 32% in CeO2, and within 5% of them in our other compounds that had both."}, {"for": ["2 × (O replaced by 2 F) on each face"], "about": "Single points, in VASP unless another code is named, on r²SCAN+rVV10 structures that the learned potential PET-MAD searched, at 0 K with static nuclei. One-shot HSE06 is HSE06's energy and levels on r²SCAN+rVV10's orbitals, without self-consistency. The crystals' ionisation energies in HSE06, one-shot or self-consistent, against 9 from photoemission on oxides and GaN: 7% off on average (our mark is 10%), and 3 are too large in size; the changes between them are 71% off (mark 50%), and 24 of 27 go the right way. This missed our marks. A search with twice the effort, from another seed, found a lower form, by over 0.02 J/m², in 3 of 34 films with an ending or moved ions that keep their phase. The largest gain was 0.09 J/m², or 8% of their mean surface energy. The records give the forms so found, but a film with no such start may have missed as much. One-shot gaps are wider than self-consistent ones by 10% in TiO2, 32% in CeO2, and within 5% of them in our other compounds that had both."}], "members": [{"member": "bare", "note": "A film that we count as having left this phase is 0.43 J/m² lower in r²SCAN+rVV10. Any faces with which it leaves its phase are passed over, so its faces needn't be those that it has at other thicknesses.", "r²SCAN+rVV10": 3.82, "one-shot HSE06": 5.01, "HSE06": 4.88}, {"member": "2 × (H2O taken up) on each face", "note": "The bare film that its change counts from is only metastable, 0.43 J/m² over one that has left the phase, in r²SCAN+rVV10.", "r²SCAN+rVV10": 4.42, "one-shot HSE06": 5.64, "HSE06": 5.56}, {"member": "2 × (O replaced by 2 F) on each face", "note": "The bare film that its change counts from is only metastable, 0.43 J/m² over one that has left the phase, in r²SCAN+rVV10.", "r²SCAN+rVV10": 4.99, "one-shot HSE06": 6.29, "HSE06": 6.2}], "agreement": {"margin": 0.05, "all methods": {"on_each_member's_sign": {"agree": 3, "disagree": 0}, "on_each_pair's_order": {"agree": 3, "disagree": 0}}, "one-shot HSE06 against r²SCAN+rVV10": {"on_each_member's_sign": {"agree": 3, "disagree": 0}, "on_each_pair's_order": {"agree": 3, "disagree": 0}, "mean_difference": 1.24, "mean_absolute_difference_as_percent_of_the_mean_size": 28.0, "mean_absolute_difference_in_changes_between_members_as_percent_of_their_mean_size": 9.4}, "HSE06 against r²SCAN+rVV10": {"on_each_member's_sign": {"agree": 3, "disagree": 0}, "on_each_pair's_order": {"agree": 3, "disagree": 0}, "mean_difference": 1.14, "mean_absolute_difference_as_percent_of_the_mean_size": 25.8, "mean_absolute_difference_in_changes_between_members_as_percent_of_their_mean_size": 12.8}}}, {"quantity": "the crystal's ionisation energy through the film's faces, as their mean, in eV", "methods_and_checks": [{"for": ["bare"], "about": "Single points, in VASP unless another code is named, on r²SCAN+rVV10 structures that the learned potential PET-MAD searched, at 0 K with static nuclei. One-shot HSE06 is HSE06's energy and levels on r²SCAN+rVV10's orbitals, without self-consistency. The crystals' ionisation energies in HSE06, one-shot or self-consistent, against 9 from photoemission on oxides and GaN: 7% off on average (our mark is 10%), and 3 are too large in size; the changes between them are 71% off (mark 50%), and 24 of 27 go the right way. This missed our marks. A search with twice the effort, from another seed, found a lower form, by over 0.02 J/m², in 0 of 40 bare films that keep their phase. The largest gain was 0.00 J/m², or 0% of their mean surface energy. The records give the forms so found, but a film with no such start may have missed as much. One-shot gaps are wider than self-consistent ones by 10% in TiO2, 32% in CeO2, and within 5% of them in our other compounds that had both."}, {"for": ["2 × (H2O taken up) on each face"], "about": "Single points, in VASP unless another code is named, on r²SCAN+rVV10 structures that the learned potential PET-MAD searched, at 0 K with static nuclei. One-shot HSE06 is HSE06's energy and levels on r²SCAN+rVV10's orbitals, without self-consistency. The crystals' ionisation energies in HSE06, one-shot or self-consistent, against 9 from photoemission on oxides and GaN: 7% off on average (our mark is 10%), and 3 are too large in size; the changes between them are 71% off (mark 50%), and 24 of 27 go the right way. This missed our marks. A search with twice the effort, from another seed, found a lower form, by over 0.02 J/m², in 3 of 34 films with an ending or moved ions that keep their phase. The largest gain was 0.09 J/m², or 8% of their mean surface energy. The records give the forms so found, but a film with no such start may have missed as much. With hydrogen on the faces, the levels depend on which of several nearly tied arrangements is lowest. In 33 of our first 94 watered films with several forms, those within 0.1 eV of each other differed by over 0.5 eV in the vacuum's step, and by up to 1.9 eV, or 30% of an ionisation energy. One-shot gaps are wider than self-consistent ones by 10% in TiO2, 32% in CeO2, and within 5% of them in our other compounds that had both."}, {"for": ["2 × (O replaced by 2 F) on each face"], "about": "Single points, in VASP unless another code is named, on r²SCAN+rVV10 structures that the learned potential PET-MAD searched, at 0 K with static nuclei. One-shot HSE06 is HSE06's energy and levels on r²SCAN+rVV10's orbitals, without self-consistency. The crystals' ionisation energies in HSE06, one-shot or self-consistent, against 9 from photoemission on oxides and GaN: 7% off on average (our mark is 10%), and 3 are too large in size; the changes between them are 71% off (mark 50%), and 24 of 27 go the right way. This missed our marks. A search with twice the effort, from another seed, found a lower form, by over 0.02 J/m², in 3 of 34 films with an ending or moved ions that keep their phase. The largest gain was 0.09 J/m², or 8% of their mean surface energy. The records give the forms so found, but a film with no such start may have missed as much. One-shot gaps are wider than self-consistent ones by 10% in TiO2, 32% in CeO2, and within 5% of them in our other compounds that had both."}], "members": [{"member": "bare", "note": "A film that we count as having left this phase is 0.43 J/m² lower in r²SCAN+rVV10. Any faces with which it leaves its phase are passed over, so its faces needn't be those that it has at other thicknesses.", "r²SCAN+rVV10": 7.22, "one-shot HSE06": 7.96, "HSE06": 7.95}, {"member": "2 × (H2O taken up) on each face", "note": "The bare film that its change counts from is only metastable, 0.43 J/m² over one that has left the phase, in r²SCAN+rVV10.", "r²SCAN+rVV10": 6.38, "one-shot HSE06": 7.12, "HSE06": 7.1}, {"member": "2 × (O replaced by 2 F) on each face", "note": "The bare film that its change counts from is only metastable, 0.43 J/m² over one that has left the phase, in r²SCAN+rVV10.", "r²SCAN+rVV10": 9.71, "one-shot HSE06": 10.44, "HSE06": 10.57}], "agreement": {"margin": 0.05, "all methods": {"on_each_member's_sign": {"agree": 3, "disagree": 0}, "on_each_pair's_order": {"agree": 3, "disagree": 0}}, "one-shot HSE06 against r²SCAN+rVV10": {"on_each_member's_sign": {"agree": 3, "disagree": 0}, "on_each_pair's_order": {"agree": 3, "disagree": 0}, "mean_difference": 0.737, "mean_absolute_difference_as_percent_of_the_mean_size": 9.5, "mean_absolute_difference_in_changes_between_members_as_percent_of_their_mean_size": 0.3}, "HSE06 against r²SCAN+rVV10": {"on_each_member's_sign": {"agree": 3, "disagree": 0}, "on_each_pair's_order": {"agree": 3, "disagree": 0}, "mean_difference": 0.77, "mean_absolute_difference_as_percent_of_the_mean_size": 9.9, "mean_absolute_difference_in_changes_between_members_as_percent_of_their_mean_size": 4.2}}}, {"quantity": "the mean surface stress, in N/m", "methods_and_checks": [{"for": ["bare"], "about": "Single points, in VASP unless another code is named, on r²SCAN+rVV10 structures that the learned potential PET-MAD searched, at 0 K with static nuclei. One-shot HSE06 is HSE06's energy and levels on r²SCAN+rVV10's orbitals, without self-consistency. It hasn't been checked against measurements. A search with twice the effort, from another seed, found a lower form, by over 0.02 J/m², in 0 of 40 bare films that keep their phase. The largest gain was 0.00 J/m², or 0% of their mean surface energy. The records give the forms so found, but a film with no such start may have missed as much."}, {"for": ["2 × (H2O taken up) on each face", "2 × (O replaced by 2 F) on each face"], "about": "Single points, in VASP unless another code is named, on r²SCAN+rVV10 structures that the learned potential PET-MAD searched, at 0 K with static nuclei. One-shot HSE06 is HSE06's energy and levels on r²SCAN+rVV10's orbitals, without self-consistency. It hasn't been checked against measurements. A search with twice the effort, from another seed, found a lower form, by over 0.02 J/m², in 3 of 34 films with an ending or moved ions that keep their phase. The largest gain was 0.09 J/m², or 8% of their mean surface energy. The records give the forms so found, but a film with no such start may have missed as much."}], "members": [{"member": "bare", "note": "A film that we count as having left this phase is 0.43 J/m² lower in r²SCAN+rVV10. Any faces with which it leaves its phase are passed over, so its faces needn't be those that it has at other thicknesses.", "r²SCAN+rVV10": 1.75}, {"member": "2 × (H2O taken up) on each face", "note": "The bare film that its change counts from is only metastable, 0.43 J/m² over one that has left the phase, in r²SCAN+rVV10.", "r²SCAN+rVV10": 0.71}, {"member": "2 × (O replaced by 2 F) on each face", "note": "The bare film that its change counts from is only metastable, 0.43 J/m² over one that has left the phase, in r²SCAN+rVV10.", "r²SCAN+rVV10": -0.3}]}]}